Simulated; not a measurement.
{"formula": "MgNiSnO4", "space_group": "Imma", "property": "Mössbauer parameters", "of": {"nucleus": "119Sn"}, "method": {"name": "r²SCAN", "program": "dft", "known_error": "In our tests its isomer shifts missed 27 measured ones by 0.12 mm/s on average, and its splittings were typically a quarter off, and too large for tin(II)."}, "notes": ["Those differ slightly, which adds to the error of any difference between the runs, and can by itself fail a check.", "The parameters are for atoms at rest. Velocities are for the γ ray of 23.87 keV. They are calculated without the U, on the structure and in the magnetic order that r²SCAN+U gave. The splitting has the sign of eQVzz, for the excited level's tabulated quadrupole moment Q of −132 mb (Stone, IAEA, INDC(NDS)-0833, 2021).", "The hyperfine field rests on the calculated magnetic order, leaves out its orbital and dipolar parts, and isn't given as a value. At Sb in Pd₂MnSb it was 15% too large (Phys. Rev. C 13, OSTI 7362589).", "The isomer shift is against CaSnO₃ or SnO₂, from the density at the nucleus by a straight line that is fitted to the measured shifts of 27 sites. How well it ranks similar crystals hasn't been tested.", "Spin–orbit coupling is left out, which can move the gradients at and beside Sn. In our tests it moved some heavy elements' by next to nothing, and Bi's in Bi₂Se₃ by over half.", "The gradients are those of the magnetic state, whose order, uneven filling of the orbitals or slight distortion can give a site a gradient or an asymmetry that the structure's symmetry forbids.", "The remaining notes are on the crystal's structure and ground state.", "In our tests on oxides of divalent Mn or Ni, the gap in r²SCAN with a U was mostly too narrow, by up to 1.8 eV.", "r²SCAN+U can choose the wrong magnetic order, or give one to a crystal that really has none."], "structure": {"cell": {"a": 6.034, "b": 6.218, "c": 8.562}, "sites": [["Mg", "4e", 0, 0.25, 0.6344], ["Ni", "4c", 0.25, 0.25, 0.25], ["Sn", "4a", 0, 0, 0], ["O", "8h", 0, 0.0173, 0.2369], ["O", "8i", 0.2327, 0.25, 0.0035]], "relaxed_in": "r²SCAN+U (U = 2.4 eV on Ni)", "starting_structure": "a calculated one from the Alexandria database"}, "values": {"sites": {"Sn": {"isomer_shift_mm_per_s": 0.26, "quadrupole_splitting_mm_per_s": 0.92, "Vzz_1e21_V_per_m2": -10.4, "asymmetry": 0.59, "Vzz_axis": "towards a neighbouring O", "contact_hyperfine_field_T": null}}}, "ground_state": {"method": "r²SCAN+U", "program": "dft", "energy_above_hull_meV_per_atom": 12, "magnetic_order": "antiferromagnetic"}, "notes_on_the_results": {"notes": ["At Sn the calculation gives a contact hyperfine field of zero.", "By Löwdin's projections, Sn's valence shell holds 0.85 s and 1.54 p electrons, of which the p orbital along the axis of Vzz holds 0.53 electrons, and the two across it 0.51 each on average. These counts move charge from anions to cations, so they compare only between sites with like neighbours, and to about 0.03 electron. In our tests an imbalance of under 0.2 electron followed the gradient poorly. In a few test crystals an s electron was worth about +3.6 mm/s of shift, and a p electron −0.4."]}, "run_times": {"this_property": ["r²SCAN single point (28 atoms, 36 k-points, spin-polarised): 24 s on 4 vCPUs (AMD EPYC).", "r²SCAN single point (28 atoms, 108 k-points, spin-polarised): 24 s on 16 vCPUs (AMD EPYC).", "r²SCAN single point with electric field gradients (28 atoms, 108 k-points, spin-polarised): 32 s on 16 vCPUs (AMD EPYC).", "r²SCAN single point (28 atoms, 108 k-points, spin-polarised): 36 s on 16 vCPUs (AMD EPYC).", "Together these used 26 vCPU-minutes."]}}